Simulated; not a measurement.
{"formula": "BeZnGe2As4", "space_group": "I-4", "property": "electric field gradients and quadrupole couplings", "method": {"name": "r²SCAN", "program": "dft", "known_error": "In our tests on 74 crystals, 83 quadrupole couplings of various elements lay typically 10% from the measured ones, and within 25% four times in five, though small ones can be far off."}, "notes": ["The gradients are for atoms at rest. Vzz is the tensor's principal value of largest size. A coupling is the size of eQVzz/h, for the isotope's tabulated quadrupole moment Q (Stone, IAEA, INDC(NDS)-0833, 2021). A site's number counts its element's sites in the structure's order."], "structure": {"cell": {"a": 5.53, "c": 11.049}, "sites": [["Be", "2a", 0, 0, 0], ["Zn", "2c", 0, 0.5, 0.25], ["Ge", "2b", 0, 0, 0.5], ["Ge", "2d", 0, 0.5, 0.75], ["As", "8g", 0.2363, 0.2369, 0.12]], "relaxed_in": "r²SCAN", "starting_structure": "a calculated one from the Open Quantum Materials Database"}, "values": {"sites": {"Be": {"Vzz_1e21_V_per_m2": 0.023, "asymmetry": 0.0, "isotope": "9Be", "quadrupole_coupling_size_MHz": 0.029, "highest_NQR_line_MHz": 0.014}, "Zn": {"Vzz_1e21_V_per_m2": -0.31, "asymmetry": 0.0, "isotope": "67Zn", "quadrupole_coupling_size_MHz": 0.909, "highest_NQR_line_MHz": 0.273}, "Ge1": {"Vzz_1e21_V_per_m2": 1.21, "asymmetry": 0.0, "isotope": "73Ge", "quadrupole_coupling_size_MHz": 5.75, "highest_NQR_line_MHz": 0.958}, "Ge2": {"Vzz_1e21_V_per_m2": -0.56, "asymmetry": 0.0, "isotope": "73Ge", "quadrupole_coupling_size_MHz": 2.64, "highest_NQR_line_MHz": 0.44}, "As": {"Vzz_1e21_V_per_m2": -19.6, "asymmetry": 0.7, "Vzz_axis": "at 37° to its shortest bond (to Be)", "isotope": "75As", "quadrupole_coupling_size_MHz": 147, "highest_NQR_line_MHz": 79.5}}}, "ground_state": {"method": "r²SCAN", "program": "dft", "energy_above_hull_meV_per_atom": 9, "magnetic_order": "none"}, "notes_on_the_results": {"notes": ["By Löwdin's projections, As's p orbital along the axis of Vzz holds 1.49 electrons, and the two across it 1.11 each on average. These counts move charge from anions to cations, so they compare only between sites with like neighbours, and to about 0.03 electron. In our tests such counts followed large changes of a gradient, but not always those of about 10%.", "The remaining notes are on the crystal's structure and ground state.", "At its size, the gap in r²SCAN is typically 20 to 40% too narrow, by our tests, and can be under half the real one."]}, "run_times": {"this_property": ["r²SCAN single point with electric field gradients (8 atoms, 245 k-points): 16 s on 4 vCPUs (AMD EPYC).", "r²SCAN single point (8 atoms, 245 k-points): 19 s on 4 vCPUs (AMD EPYC).", "Together these used 2.3 vCPU-minutes."]}}